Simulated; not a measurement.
{"formula": "LiCeO2", "space_group": "P2_1/c", "property": "magnetic ground state among collinear orders", "method": {"name": "r²SCAN+U (U = 1 eV on Ce)", "program": "dft", "known_error": "On oxides and halides of Ce and uranium we have tested it on only two measured magnets, which are too few to give its error."}, "notes": ["The moments are spins alone, and a site's is that within a sphere whose radius is about 0.4 of its atom's shortest bond.", "The electrons with a U may settle in several states, and this is the lowest that a search found in this cell. The moment on Ce is the spin alone, without the orbital moment, which opposes the spin and is usually larger.", "In our tests on UO₂, CeO₂ and CeF₃, the gap in r²SCAN+U was about 1 to 3 eV too narrow (against the measured gaps in Chen and Kaltsoyannis, J. Phys. Chem. C 126, 11426, 2022; Lukens et al., Chemical Science, 2023; and Itoh et al., Journal of Luminescence, 2009)."], "caution": "Some of these results are doubtful; see the notes after them.", "structure": {"cell": {"a": 5.815, "b": 6.126, "c": 5.837, "beta": 102.11}, "sites": [["Li", "4e", 0.1671, 0.1404, 0.1897], ["Ce", "4e", 0.2969, 0.5714, 0.1942], ["O", "4e", 0.0725, 0.6316, 0.7996], ["O", "4e", 0.4095, 0.2409, 0.9853]], "relaxed_in": "r²SCAN+U (U = 1 eV on Ce)", "starting_structure": "a calculated one from the Materials Project"}, "values": {"magnetic_order": "ferromagnetic", "kind_of_order_is_decided_in_this_method": false, "net_moment_μB_per_formula_unit": 1.0, "magnetisation_T": 0.23, "site_moments_μB": {"Ce": 0.93}, "list_of_orders": [{"order": "spins opposed in none of the Ce–Ce pairs at 3.65 Å, none at 3.71 Å, all at 3.81 Å, all at 4.76 Å and none at 4.90 Å", "energy_meV_per_magnetic_atom": -0.1}, {"order": "parallel spins", "energy_meV_per_magnetic_atom": 0}, {"order": "spins opposed in half of the Ce–Ce pairs at 3.65 Å, none at 3.71 Å, none at 3.81 Å, half at 4.76 Å and half at 4.90 Å", "energy_meV_per_magnetic_atom": 0.2}, {"order": "spins opposed in half of the Ce–Ce pairs at 3.65 Å, none at 3.71 Å, all at 3.81 Å, half at 4.76 Å and half at 4.90 Å", "energy_meV_per_magnetic_atom": 0.3}, {"order": "spins opposed in all of the Ce–Ce pairs at 3.65 Å, all at 3.71 Å, none at 3.81 Å, all at 4.76 Å and all at 4.90 Å", "energy_meV_per_magnetic_atom": 1.1}]}, "ground_state": {"method": "r²SCAN+U", "program": "dft", "energy_above_hull_meV_per_atom": 12}, "notes_on_the_results": {"notes": ["By their coarse meshes of k-points, the list's energies can be several meV off.", "The magnetic order is undecided, since the lowest states are too close to rank with confidence. One of them has opposed spins and no net moment, and the values are for another. The pairs that O bridges at over 140° are Ce–O–Ce at 4.76 Å (154°) and 4.90 Å (150°).", "No state is clearly lower than this one, of those found from 14 collinear starts. The list's distances and energies, per Ce, are from rougher runs with fewer k-points, on the structure relaxed from parallel spins. With the full k-points, and relaxed only where that promised a gain, the best other state lies 0.1 meV per Ce lower. That is so slight that parallel spins are shown by convention. The gap depends on the order: in r²SCAN+U and on the same k-points, another state, with opposed spins and no net moment, has a gap that is 0.12 eV wider. In the rougher runs, an opposed order at +0.4 meV per Ce has a gap in r²SCAN+U that is 0.20 eV wider than parallel spins'. The list leaves out further states, from +0.4 up."]}}